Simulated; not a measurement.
{"formula": "Sc2Rh3Al9", "space_group": "C2/c", "property": "orbital make-up of the electronic states", "method": {"name": "r²SCAN, with Löwdin's projections of the states", "program": "our DFT code", "known_error": "In our tests on 61 crystals, our DFT code and VASP agreed within 0.05 eV on a centre and 1 point on a share nine times in ten, but another choice of orbitals often changes a share by 10 to 60% of itself, and typically moves a centre by 0.1 eV, or by 0.3 for an early metal's d and 0.7 for a metal's p."}, "notes": ["Our DFT code projects the states on free atoms' orbitals, made orthogonal by Löwdin's method, and our own script averages over energy, so counts and shares are approximate.", "A shell's centre is the mean energy of the middle 80% of its filled states, over all its element's atoms, and its marks are the means around their 10% and 90% points. Its count includes its share of the bonds, so a formally empty shell has one too.", "Energies are from the Fermi level, and states are counted down to −12 eV, or −17 for Sc 3d and Al 3p. A shell may have gaps between its marks, so its centre is a mean and needn't be a level. Weight in a distant band can pull a mark far out, and the centre too.", "Densities of states are of both spins, and are converged to about 5%, except beside narrow peaks and in dips. Those at the Fermi level are averaged over about 0.1 eV, so beside a steep edge they take in its tail.", "The rest of the states lies in shells that aren't named, such as most elements' outer s, or in no orbital, as between the atoms. Most metals' empty p shells aren't projected on, so their neighbours' counts and shares take in part of that weight.", "The d shell of Sc is wide enough to take in part of the neighbours' states, so its weight in the filled states and at the Fermi level can be too high."], "structure": {"cell": {"a": 12.89, "b": 7.413, "c": 10.194, "beta": 114.72}, "sites": [["Sc", "8f", 0.1691, 0.0832, 0.2497], ["Rh", "4c", 0.25, 0.25, 0], ["Rh", "8f", 0.0862, 0.2412, 0.5002], ["Al", "4e", 0, 0.3652, 0.25], ["Al", "8f", 0.0581, 0.081, 0.9236], ["Al", "8f", 0.1033, 0.4146, 0.0581], ["Al", "8f", 0.1067, 0.3126, 0.7479], ["Al", "8f", 0.2259, 0.4153, 0.4259]], "relaxed_in": "r²SCAN", "starting_structure": "a calculated one from the Alexandria database"}, "values": {"filled_shells": {"Sc 3d": {"electrons_per_atom": 2.0, "centre_eV": -1.76, "lower_mark_eV": -5.2, "upper_mark_eV": -0.2}, "Rh 4d": {"electrons_per_atom": 8.5, "centre_eV": -3.15, "lower_mark_eV": -4.9, "upper_mark_eV": -1.5}, "Al 3p": {"electrons_per_atom": 2.2, "centre_eV": -3.52, "lower_mark_eV": -7.5, "upper_mark_eV": -0.7}}, "states_at_the_fermi_level_per_eV_per_atom": 0.34, "mean_states_per_eV_per_atom_in_ranges_from_the_fermi_level": {"−1.5 to 0 eV": 0.52, "−0.3 to 0 eV": 0.4, "0 to 0.3 eV": 0.26, "0 to 1.5 eV": 0.27}, "shares_at_the_fermi_level_percent": {"Al 3p": 42, "Sc 3d": 31, "Rh 4d": 17, "the rest": 11}, "states_at_the_fermi_level_per_eV_per_atom_of_its_element": {"Sc 3d": 0.73, "Rh 4d": 0.26, "Al 3p": 0.22}}, "ground_state": {"method": "r²SCAN", "program": "our DFT code", "energy_above_hull_meV_per_atom": 0, "magnetic_order": "none"}, "notes_on_the_results": {"notes": ["Within 1.5 eV of the Fermi level the density of states, per eV and atom and averaged over about 0.1 eV, is highest (0.64) at +1.25 eV. Within 1.5 eV of the Fermi level it is lowest (0.062) at +0.90 eV."]}, "run_times": {"this_property": ["Our DFT code, r²SCAN single point with density of states (28 atoms, 144 k-points, 847-point k-mesh for the density of states): 87 s on 16 vCPUs (AMD EPYC)."]}}